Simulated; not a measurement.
{"material": "amorphous Ga₂₃Te₇₇", "nominal_atomic_percent": {"Ga": 23.0, "Te": 77.0}, "how_its_cells_were_made": "A learned potential (a NEP) cooled 6 melts of about 100 atoms (starting temperature 1200 K) at 0.7 K/ps, under 0.3 GPa, and another, PET-MAD, annealed them. VASP, in r²SCAN+rVV10 without spin, then relaxed each glass's atoms and volume at 0 K. The melts were cooled under a load, which was chosen to bring six trial glasses near their measured densities. So fast a quench leaves more disorder than a real glass has, and the composition may really crystallise or unmix.", "cell": "Number 4 of 6. One cell's values scatter about the glass's.", "atoms_in_the_cell": {"Ga": 24, "Te": 79}, "structure": {"method": "A learned potential's quench, last relaxed in r²SCAN+rVV10 by our DFT code.", "cubic_cell_side_angstrom": 15.395, "positions_angstrom": {"Ga": [[1.51, 10.55, 2.45], [13.12, 6.01, 11.61], [4.4, 2.33, 6.19], [12.79, 3.14, 9.1], [3.55, 14.52, 5.6], [1.42, 0.4, 12.13], [4.76, 12.33, 0.99], [11.04, 13.58, 8.7], [9.16, 8.54, 5.97], [13.92, 6.09, 8.12], [2.42, 11.41, 8.6], [3.9, 5.3, 8.92], [1.55, 12.75, 15.27], [0.02, 8.15, 4.93], [13.15, 1.23, 2.46], [5.23, 6.08, 5.7], [12.97, 9.08, 11.19], [10.1, 2.96, 1.35], [12.77, 8.36, 14.71], [13.75, 12.78, 11.61], [12.11, 8.34, 3.01], [7.55, 7.65, 8.5], [8.5, 14.96, 10.85], [4.76, 1.33, 9.7]], "Te": [[2.88, 5.94, 11.22], [14.75, 14.18, 14.94], [6.29, 6.95, 12.52], [11.15, 9.66, 13.01], [8.18, 3.84, 15.2], [4.89, 7.52, 7.88], [13.17, 14.24, 7.26], [6.63, 1.48, 13.54], [10.58, 15.05, 14.31], [10.07, 7.02, 1.89], [2.52, 10.47, 6.04], [11.98, 14.67, 10.97], [12.27, 5.95, 0.17], [7.24, 12.66, 1.72], [11.9, 7.3, 9.55], [2.6, 13.01, 2.35], [0.5, 7.61, 7.41], [3.23, 0.64, 14.08], [1.14, 2.06, 1.04], [4.87, 4.35, 12.29], [14.99, 2.95, 3.12], [1.7, 9.42, 10.14], [7.05, 13.87, 4.19], [4.83, 12.23, 9.22], [12.21, 2.05, 0.12], [10.88, 10.98, 8.89], [6.71, 1.23, 3.27], [0.67, 3.54, 14.11], [5.91, 15.08, 11.44], [10.52, 3.59, 10.27], [4.07, 3.72, 1.25], [14.8, 4.57, 10.19], [5.66, 10.31, 10.99], [1.21, 10.17, 15.28], [7.99, 7.33, 14.89], [8.97, 15.06, 8.33], [3.76, 1.22, 3.91], [13.78, 14.04, 2.27], [3.28, 10.0, 12.36], [2.24, 8.08, 3.31], [6.55, 3.83, 6.38], [13.11, 10.0, 1.36], [5.29, 0.15, 7.4], [0.81, 6.51, 1.5], [11.29, 4.75, 12.89], [13.75, 6.5, 3.85], [11.2, 1.69, 4.39], [4.63, 9.86, 0.08], [10.04, 11.75, 4.52], [12.93, 11.97, 13.95], [9.6, 13.08, 12.27], [15.39, 10.86, 4.75], [3.06, 5.93, 15.28], [6.08, 3.78, 9.36], [14.55, 1.64, 12.65], [8.46, 6.95, 10.87], [9.49, 0.58, 2.45], [5.66, 7.67, 3.65], [8.15, 8.8, 3.54], [9.34, 1.59, 12.63], [13.98, 0.76, 9.44], [2.87, 5.19, 4.93], [6.67, 4.35, 2.11], [3.85, 13.3, 13.97], [11.59, 9.57, 5.32], [4.72, 12.22, 5.08], [11.91, 13.72, 4.72], [2.39, 3.75, 7.27], [7.35, 9.97, 14.61], [14.67, 7.82, 12.84], [1.3, 13.78, 8.52], [10.45, 4.34, 3.52], [0.93, 13.25, 11.72], [7.94, 10.14, 7.64], [2.34, 1.95, 10.21], [13.0, 4.11, 6.69], [13.69, 11.04, 9.61], [1.03, 14.55, 5.85], [9.14, 6.21, 6.98]]}}, "density": {"method": "The volume that VASP's r²SCAN+rVV10 gave after the learned potential's quench.", "known_error": "It was about 4% under the measured density in 32 chalcogenide glasses and films.", "g_per_cm3": 5.35}, "thermal_conductivity": {"method": "Calculated by the harmonic theory of Allen and Feldman, in r²SCAN+rVV10 without spin, by our plane-wave PAW DFT code. That relaxed the cell's atoms again at its volume, to 0.003 eV/Å, and found its force constants by perturbation theory, at 420 eV and Γ. They were interpolated to 4×4×4 wavevectors. The long-ranged forces of the Born charges are left out in this cell, where the filled and empty levels at that k-point, which may be a defect's, lie within 0.5 eV, and the levels there are smeared by 0.05 eV. A mode's diffusivity sums its couplings to the others by the heat flux, and we gave that sum's delta function a Gaussian's standard deviation of 0.29 meV, which is four spacings of the lower half of the modes. The modes have Bose–Einstein statistics, and the structure is frozen at every temperature. Anharmonicity, the long free paths of sound waves, any electrons' heat and a film's interfaces are left out.", "known_error": "It usually reads low, and it failed its check on changes. For about 35 chalcogenide glasses and films at room temperature, it gave a median of about 0.75 of the measured value, and 0.6 to 1.15 for eight in ten. Most bulk selenides read about 0.7, as did Ge₂Sb₂Te₅, the best-measured film, while one laboratory's films and two Te-rich glasses mostly read high. It followed the changes among bulk Ge–Ga–Se glasses, but among like tellurides it did worse than assuming none. Other temperatures are unchecked, and many such glasses soften or crystallise below 600 K.", "at_300_k_w_per_m_k": 0.118, "along_x_y_and_z_at_300_k_w_per_m_k": [0.104, 0.123, 0.126], "by_temperature_w_per_m_k": {"100 K": 0.111, "150 K": 0.115, "200 K": 0.116, "250 K": 0.117, "300 K": 0.118, "400 K": 0.118, "500 K": 0.118, "600 K": 0.118}}, "run_times": ["r²SCAN+rVV10 relaxation, perturbation theory and Allen–Feldman sums in our DFT code (103 atoms): 4,830 s on 16 vCPUs (AMD EPYC)."]}